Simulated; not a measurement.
{"formula": "MgGeO3", "space_group": "C2/c", "property": "point defect", "of": {"defect": "N on O's site", "site": ["O", "8f", 0.1389, 0.4302, 0.5981]}, "method": {"name": "r²SCAN supercell at one k-point, searched from several starting structures in PBEsol, corrected for its size, and set against HSE06's band edges", "program": "VASP 6.6.1, with our DFT code for the band edges and the permittivity, and pydefect 0.10.1 for the correction", "known_error": "Twenty-four acceptors' levels were 0.26 eV from measured ones on average, and mostly too deep; formation energies were 0.5 eV off for Schottky and Frenkel pairs, nearly all in halides, and a like calculation of neutral oxygen vacancies was 0.8 eV off."}, "notes": ["N₂ and O₂ are taken as no richer than at 1000 K and 1 bar, and all else is at 0 K.", "The remaining notes are on the crystal's structure and ground state.", "The gap in r²SCAN is typically 20 to 30% too narrow, by our tests."], "caution": "Some of these results are doubtful; see the notes after them.", "values": {"host_band_gap_eV": 4.59, "stable_charges": [1, 0, -1], "transition_levels": [{"charges": "+1/0", "above_valence_band_eV": 0.92, "below_conduction_band_eV": 3.67}, {"charges": "0/-1", "above_valence_band_eV": 2.23, "below_conduction_band_eV": 2.37}], "formation_energy_with_fermi_level_at_valence_band_top_eV": {"+3": 2.01, "+2": 1.7, "+1": 1.65, "0": 2.57, "-1": 4.8}, "formation_energy_with_fermi_level_in_mid_gap_eV": 2.5, "growth_for_these_energies": {"favours_the_defect": "most", "chemical_potentials_from_elements_at_0_K_eV": {"N": -1.03, "O": -2.77}, "in_equilibrium_with": ["elemental Ge", "N₂ gas at 1000 K and 1 bar", "solid Mg₂GeO₄ from the Materials Project"]}, "unpaired_electrons": {"+1": 0, "0": 1, "-1": 0}, "capture_of_a_carrier": {"charge_before": 0, "captures": "electron", "zero_phonon_line_eV": 2.36, "relaxation_energy_eV": 1.17, "mean_phonon_energy_meV": 66, "huang_rhys_factor": 17.8, "classical_barrier_to_nonradiative_capture_eV": 0.3, "emission_peak_if_radiative_eV": 1.19, "emission_width_at_300_K_eV": 0.71}}, "structure": {"cell": {"a": 9.604, "b": 8.931, "c": 5.163, "beta": 100.84}, "sites": [["Mg", "4e", 0, 0.0926, 0.25], ["Mg", "4e", 0, 0.7305, 0.25], ["Ge", "8f", 0.1997, 0.4052, 0.29], ["O", "8f", 0.116, 0.0904, 0.6309], ["O", "8f", 0.1172, 0.2566, 0.1182], ["O", "8f", 0.1389, 0.4302, 0.5981]], "relaxed_in": "r²SCAN", "starting_structure": "a measured one from the Crystallography Open Database"}, "ground_state": {"method": "r²SCAN", "program": "our DFT code", "energy_above_hull_meV_per_atom": 0, "magnetic_order": "none"}, "notes_on_the_results": {"notes": ["Charges from +3 to −1 were calculated, in a supercell of 80 atoms whose images lie 10.0 Å apart. There, at one mean-value k-point, away from Γ, VASP relaxed 17 defect structures with PBEsol, and then, with r²SCAN, the best at each charge that the defect held. A relaxation stops, often at its first step in the second functional, once it is predicted to gain under 4 meV more in the first or 8 meV in the second, and that gain is counted. One that runs out of steps may have up to 50 meV left. The size correction (after Kumagai and Oba) uses a static permittivity of 7.5 to 9.0 by axis. Of three sites it is on the one that is lowest at a charge of −1, by 1.12 and 1.38 eV in PBEsol. Its other charges were started only there, and on another site its levels may differ.", "Aligned by the mean electrostatic potential, HSE06's valence-band top lies 0.84 eV below r²SCAN's, and its conduction-band bottom 0.30 eV above r²SCAN's, whose gap is 3.45 eV with the supercell's settings. Unless it is said below, a deep level stays put while those edges move, so its depth changes by that edge's shift.", "At a charge of −1, it has 2 Ge at 1.78 Å and 1 Mg at 2.08 Å, where O had 2 Ge at 1.81 Å and 1 Mg at 2.20 Å. At a charge of 0, with one unpaired electron and 76% of the atoms' spin on one N, it has 2 Ge at 1.88 Å and 1 Mg at 2.18 Å, where O had 2 Ge at 1.81 Å and 1 Mg at 2.20 Å. At a charge of +1, it has 1 O at 1.52 Å, 2 Ge at 1.94 Å and 1 Mg at 2.26 Å, where O had 2 Ge at 1.81 Å and 1 Mg at 2.20 Å, and lies 0.5 Å off the site, and one O atom has moved 1.0 Å towards the defect's site.", "At a charge of +3 it or the atoms near it can rearrange, but the best such structure that was found misses being stable by 0.36 eV where it comes nearest: it has 1 O at 1.21 Å, where O had 2 Ge at 1.81 Å and 1 Mg at 2.20 Å, and lies 0.7 Å off the site, and one Ge atom has moved 1.6 Å off its site.", "At a charge of 0 the defect can capture an electron from the conduction-band bottom, which frees 2.36 eV. The atoms then move, by 1.7 amu^½ Å in mass-weighted distance, and give 1.17 eV to phonons, so the emission peaks at 1.19 eV. Of that relaxation, 0.40 eV is the correction for the cell's size, mostly for the ions' polarisation beyond it. The motion and its forces are only those within the cell. By the forces that set off that motion, the phonons' mean energy is 66 meV, and so the Huang–Rhys factor is 18. That makes the band 0.65 eV wide at half its height in the cold, and 0.71 eV at 300 K. The two states' parabolas cross 0.30 eV up, which is the classical barrier to capture without light. Any error in HSE06's gap passes into these energies. Stiff modes rule the phonons' mean energy, so the Huang–Rhys factor is a lower bound. In our tests in GaN, this method's emission peaks were 0.15 to 0.9 eV too low.", "The size correction reaches 2.0 eV, so the energy at a charge of +3 is less sure. Only the nearest neighbours are listed, so longer bonds may be left out. HSE06 often makes so wide a gap too narrow, by a few tenths of an eV or, in the widest, by over 2 eV, so levels may lie further from one edge or both than is given, and one just inside the true gap may be missed. The edges' error also passes into the formation energies of charged states, and of those with a shallow or localised carrier."]}, "run_times": {"this_property": ["Our DFT code, r²SCAN single point (20 atoms, 48 k-points): 9 s on 4 vCPUs (AMD EPYC).", "Our DFT code, HSE06 single point with band energies (20 atoms, 30 k-points, bands at 1 k-point): 48 s on 16 vCPUs (AMD EPYC).", "Our DFT code, r²SCAN single point with band energies (20 atoms, 90 k-points, bands at 4 k-points): 15 s on 4 vCPUs (AMD EPYC).", "Our DFT code, r²SCAN DFPT Γ-point phonons, permittivity and Born charges with their ground state (20 atoms, 48 k-points, further k-points of its own for the field's response): 42 s on 16 vCPUs (AMD EPYC).", "pydefect, finite-size charge corrections, 20 runs: 2 to 4 s each on 4 vCPUs (Intel Xeon), summing to 52 s.", "Its runs, timed or not, include those on the perfect crystal, and any on an element, but not those behind its hull of competing phases."]}}